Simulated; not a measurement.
{"formula": "C7H16AgB11N4", "space_group": "P-1", "property": "refractive index and optical absorption", "method": {"name": "r²SCAN+rVV10 by independent particles, moved to HSE06's gap, without excitons, local fields, phonons or spin–orbit coupling", "program": "dft", "known_error": "In our tests on three crystals of molecules or rare-gas atoms the refractive index was 6 to 9% too high, partly because their relaxed cells are denser than the measured ones."}, "notes": ["The onsets rest on HSE06's gap, which is too narrow in such crystals, and leave out excitons, which lower a real edge and so take back much of that error, or reverse it. In our two tests, that gap lay 0.3 and 0.4 eV above the measured edge of absorption.", "Coordinates of k are in the reciprocal axes of the conventional cell.", "The remaining notes are on the crystal's structure and ground state.", "In a crystal of molecules, the gap in r²SCAN+rVV10 was typically 35 to 45% narrower than by G₀W₀ in our tests."], "caution": "Some of these results are doubtful; see the notes after them.", "values": {"refractive_index_at_long_wavelengths": 1.74, "electronic_permittivity": 3.01, "refractive_index_at_589_nm": 1.76, "refractive_index_at_589_nm_by_polarisation": {"at 24° from b": 1.73, "at 21° from a": 1.76, "at 47° from c": 1.79}, "birefringence_at_long_wavelengths": 0.058, "birefringence_at_589_nm": 0.062, "abbe_number": 46, "onset_of_direct_absorption_at_1_per_μm_eV": 6.03, "onset_above_band_gap_eV": 0.05, "onset_of_direct_absorption_at_10_per_μm_eV": 6.28, "direct_absorption_at_589_nm_per_μm": 0, "efficiency_of_an_ideal_solar_cell_0.5_μm_thick_by_direct_absorption_percent": 0.0}, "structure": {"cell": {"a": 9.62, "b": 9.866, "c": 10.141, "alpha": 74.55, "beta": 64.91, "gamma": 62.69}, "sites": [["Ag", "2i", 0.2176, 0.3402, 0.2881], ["B", "2i", 0.007, 0.2018, 0.1704], ["B", "2i", 0.0489, 0.8129, 0.6359], ["B", "2i", 0.0817, 0.6315, 0.7383], ["B", "2i", 0.0939, 0.9216, 0.7151], ["B", "2i", 0.1448, 0.6274, 0.8813], ["B", "2i", 0.1533, 0.808, 0.8662], ["B", "2i", 0.2359, 0.6521, 0.5693], ["B", "2i", 0.2437, 0.8311, 0.5549], ["B", "2i", 0.2947, 0.5382, 0.7198], ["B", "2i", 0.3077, 0.8279, 0.6963], ["B", "2i", 0.3388, 0.6465, 0.7987], ["C", "2i", 0.1858, 0.207, 0.783], ["C", "2i", 0.2037, 0.2467, 0.6296], ["C", "2i", 0.2459, 0.6873, 0.1966], ["C", "2i", 0.3327, 0.7874, 0.1605], ["C", "2i", 0.3467, 0.124, 0.8025], ["C", "2i", 0.3778, 0.6674, 0.6159], ["C", "2i", 0.485, 0.7446, 0.0335], ["N", "2i", 0.1761, 0.608, 0.2301], ["N", "2i", 0.2156, 0.2788, 0.5089], ["N", "2i", 0.3962, 0.2866, 0.0685], ["N", "2i", 0.4732, 0.0586, 0.8194], ["H", "2i", -0.0075, 0.4454, 0.2472], ["H", "2i", 0.0254, 0.0577, 0.7099], ["H", "2i", 0.0512, 0.1292, 0.4232], ["H", "2i", 0.1139, 0.5519, 0.9943], ["H", "2i", 0.1267, 0.8649, 0.9695], ["H", "2i", 0.1119, 0.1367, 0.8325], ["H", "2i", 0.1153, 0.3118, 0.8399], ["H", "2i", 0.1503, 0.154, 0.092], ["H", "2i", 0.2808, 0.593, 0.4625], ["H", "2i", 0.2502, 0.9066, 0.1406], ["H", "2i", 0.2954, 0.893, 0.4388], ["H", "2i", 0.3792, 0.4049, 0.7108], ["H", "2i", 0.3622, 0.784, 0.2549], ["H", "2i", 0.4014, 0.8861, 0.6715], ["H", "2i", 0.4526, 0.5849, 0.8416], ["H", "2i", 0.5071, 0.6233, 0.5446]], "relaxed_in": "r²SCAN+rVV10", "starting_structure": "a measured one from the Crystallography Open Database"}, "ground_state": {"method": "r²SCAN+rVV10", "program": "dft", "energy_above_hull_meV_per_atom": 442, "magnetic_order": "none"}, "notes_on_the_results": {"notes": ["Every transition is moved up by 1.34 eV, which makes the least direct gap 6.03 eV, as in HSE06. The band gap in HSE06 is 5.98 eV, and without phonons nothing is absorbed between the two.", "The transition across r²SCAN+rVV10's least direct gap, at a point near k = (0.2, 0.2, 0.58), is weak: its Kane energy 2|p|²/m is 0.20 eV, as a mean over polarisations. That is summed over the 2 transitions within about 0.03 eV of the lowest. The first transition at that point whose mean Kane energy is 1 eV or more lies 2.46 eV higher.", "Some polarisation reaches 1 per μm at 6.03 eV, and at 6.53 eV all of them do, a spread of 0.50 eV. The first polarisation lies at 25° from b and the last at 42° from a, 83° apart. In between, the strongest absorption falls back to 0.43 per μm, at 6.21 eV.", "Up to 13 eV, the mean ε₂, smoothed by 0.1 eV, has peaks of 1.7 at 7.6 eV, 6.6 at 9.1 eV and 5.0 at 10.0 eV.", "Spin–orbit coupling, which is left out, narrows the band gap by 0.06 eV, and may move the onsets by as much.", "The remaining notes are on the crystal's structure and ground state.", "Its volume ends 6% smaller than in the measured structure from which it began. The calculation leaves out thermal and zero-point expansion."]}, "run_times": {"this_property": ["HSE06 single point with band energies (78 atoms, 8 k-points, bands at 6 k-points): 53 s on 32 vCPUs (Intel Xeon).", "r²SCAN+rVV10 single point with independent-particle optics (78 atoms, 3×3×3 k-mesh, 303 bands, k·p interpolation between the k-points): 56 s on 16 vCPUs (AMD EPYC).", "r²SCAN+rVV10 single point with independent-particle optics (78 atoms, 3×3×3 k-mesh, 1 k-point for the optics, 126 empty bands): 63 s on 16 vCPUs (Intel Xeon).", "Together these used 60 vCPU-minutes."]}}